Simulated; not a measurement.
{"formula": "MnPd14Ag", "space_group": "P4/mmm", "property": "magnetocrystalline anisotropy and orbital moments", "method": {"name": "r²SCAN with spin–orbit coupling, in the projected form, by second variation, summed by tetrahedra", "program": "dft", "known_error": "On 20 ferromagnetic metals in our tests, given their measured structures and orders, it had the measured easy direction for 16 and the anisotropy constant within a factor of two for 10, but another order can reverse its sign. r²SCAN has no unique form for spins that can tilt. On 60 random magnets with small cells, in the DFT code but with smearing, older PAW data and coarser k-meshes, the spin–orbit part in its multicollinear form, which we trust less, differed from the projected form's by a median of 21%, and had the other sign for 6. In the projected form, second variation came within 10% of self-consistent runs for 56 of the 58 of those that had both."}, "notes": ["The anisotropy is for 0 K, and includes the dipolar energy. We haven't tested the orbital moments against measurements.", "An element's sites are numbered as they come in the structure.", "The remaining notes are on the crystal's structure and ground state.", "r²SCAN can give a metal moments that are too large, or that the real one lacks, and can choose the wrong order."], "structure": {"cell": {"a": 5.535, "c": 7.866}, "sites": [["Mn", "1a", 0, 0, 0], ["Pd", "1b", 0, 0, 0.5], ["Pd", "1d", 0.5, 0.5, 0.5], ["Pd", "2e", 0, 0.5, 0.5], ["Pd", "2f", 0, 0.5, 0], ["Pd", "8r", 0.2476, 0.2476, 0.2491], ["Ag", "1c", 0.5, 0.5, 0]], "relaxed_in": "r²SCAN", "starting_structure": "a calculated one from the Alexandria database"}, "values": {"anisotropy_constant_MJ_per_m3": -0.7, "anisotropy_energy_meV_per_magnetic_atom": -1.1, "easy_plane_at_right_angles_to": "c", "direction_is_clear_of_the_k_point_error": true, "field_that_turns_it_out_of_the_plane_T": 4.1, "spin_magnetisation_T": 0.43, "orbital_moments_μB": {"spins along c": {"Mn": 0.014, "Pd1": 0.049, "Pd2": 0.027, "Pd3": 0.044, "Pd4": 0.024, "Pd5": 0.04, "Ag": 0.001}, "spins along a": {"Mn": 0.016, "Pd1": 0.055, "Pd2": 0.033, "Pd3": 0.041, "Pd4": 0.033, "Pd5": 0.037, "Ag": 0.002}}}, "ground_state": {"method": "r²SCAN", "program": "dft", "energy_above_hull_meV_per_atom": 7, "magnetic_order": "ferromagnetic"}, "notes_on_the_results": {"notes": ["Spin–orbit coupling is added to the collinear state by second variation. In r²SCAN the spin moments within atomic spheres are Mn 4.22, Pd1 0.34, Pd2 0.18, Pd3 0.38, Pd4 0.33, Pd5 0.35 μB. The magnetic atoms are taken to be those of Mn.", "The spins lie in the plane at right angles to c. Along c they cost 1.05 meV per magnetic atom more, so K = −0.70 MJ/m³, to within about 0.11 from the k-points and how they are summed.", "In meV per magnetic atom, the energy along a less that along c is made of −0.73 from spin–orbit coupling in second variation with smearing, −0.32 from removing the smearing and +0.00 from the dipolar fields between the atoms (without a sample's shape). Half the change in each element's spin–orbit energy is Mn −0.05, Pd −0.56, Ag +0.00. That splits what two elements cause together equally between them, and would add up to the first part if second order were exact.", "Orbital moments are means over a site's atoms, projected on orthogonalised (Löwdin) atomic orbitals, in second variation, and positive where parallel to the atom's spin.", "As a magnet it has no easy axis, and so no magnetic hardness.", "The dipolar part is summed over the spin density of the run without spin–orbit coupling. It leaves out each atom's field on itself, taking an atom to be all the points that lie nearest to it. With touching spheres as the atoms, it would be −0.01 meV per magnetic atom, in place of +0.00.", "In its projected form, r²SCAN sees the spin density only along the direction that is being tested, so a tilt of the spins away from that direction has no exchange field.", "The finest k-mesh has 6,615 points. The directions' energies are summed on it by tetrahedra, which have no smearing but converge more slowly with the k-mesh. The density, the spin and orbital moments and the elements' shares have a Gaussian smearing of 0.1 eV. The PAW data and the cutoff, of 528 eV, are the defaults of the DFT code."]}, "run_times": {"this_property": ["r²SCAN single point (16 atoms, 245 k-points, spin-polarised): 65 s on 8 vCPUs (Intel Xeon).", "NumPy and SciPy, dipolar sum over the spin density: 15 s on 8 vCPUs (Intel Xeon).", "r²SCAN single point with force-theorem magnetic anisotropy, continued from the converged state, 2 runs (16 atoms, 245 k-points, spin-polarised): 16 min (1,960-point k-mesh for the non-self-consistent bands) and 29 min (6,615-point k-mesh for the non-self-consistent bands) on 8 vCPUs (Intel Xeon).", "Together these used 6.2 vCPU-hours."]}}